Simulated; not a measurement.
{"formula": "LiScO2", "space_group": "I4_1/amd", "property": "Seebeck coefficient against doping and temperature", "of": {"carriers": "electrons"}, "method": {"name": "Boltzmann equation at a constant relaxation time, on r²SCAN's bands with spin–orbit coupling", "program": "The DFT code and BoltzTraP2 26.3.1", "known_error": "In our only tests with gaps over 1 eV in r²SCAN, on three oxides and TiCoSb, whose gaps reach 2.2 eV, it fell short of all 14 measured coefficients, typically by a third."}, "notes": ["BoltzTraP2 interpolated the bands from 196 k-points that symmetry leaves distinct, and misses further points near the edges by about 1 meV.", "Each mass is that of one parabolic band with as many electrons and the same conductivity or Seebeck coefficient.", "The values without an axis are for grains of all orientations side by side.", "While one sign of carrier conducts, the coefficient depends on how the relaxation time changes with energy, and not on its length. The second set of values has scattering in proportion to the density of states, which in doped crystals missed measurements by more, nearly always falling short, and sometimes had the wrong sign.", "Doping only moves the Fermi level in the static crystal's bands, which is crude at 10²¹ per cm³. Phonon drag and polarons are left out, and whether the crystal can be so doped or so heated isn't calculated.", "The remaining notes are on the crystal's structure and ground state.", "The gap in r²SCAN is typically 20 to 30% too narrow, by our tests."], "caution": "The crystal's structure or ground state is in some doubt; see the notes after the results.", "values": {"net_doping_per_cm3": [1e+18, 1e+19, 1e+20, 1e+21], "seebeck_coefficient_microvolt_per_K": {"300 K": [-476, -281, -111, -51], "600 K": [-573, -376, -192, -96], "900 K": [-651, -453, -266, -141]}, "seebeck_coefficient_with_scattering_by_density_of_states_microvolt_per_K": {"300 K": [-426, -234, -78, 52], "600 K": [-515, -318, -134, 17], "900 K": [-568, -370, -178, -18]}, "seebeck_coefficient_by_axis_microvolt_per_K": {"a": {"300 K": [-476, -281, -111, -46], "600 K": [-572, -375, -190, -90], "900 K": [-646, -449, -261, -134]}, "c": {"300 K": [-476, -281, -111, -80], "600 K": [-580, -384, -203, -133], "900 K": [-681, -484, -300, -181]}}, "conductivity_over_relaxation_time_1e18_per_ohm_m_s": {"300 K": [0.038, 0.38, 3.7, 28], "600 K": [0.036, 0.36, 3.5, 26], "900 K": [0.032, 0.32, 3.1, 24]}, "conductivity_over_relaxation_time_by_axis_1e18_per_ohm_m_s": {"a": {"300 K": [0.051, 0.5, 4.9, 36], "600 K": [0.048, 0.48, 4.6, 33], "900 K": [0.042, 0.42, 4.0, 30]}, "c": {"300 K": [0.012, 0.12, 1.2, 11], "600 K": [0.012, 0.12, 1.2, 11], "900 K": [0.011, 0.11, 1.1, 11]}}, "fermi_level_above_the_conduction_band_bottom_eV": {"300 K": [-0.08, -0.01, 0.08, 0.32], "600 K": [-0.21, -0.09, 0.05, 0.29], "900 K": [-0.38, -0.2, -0.01, 0.25]}, "conductivity_mass_in_electron_masses": {"300 K": [0.75, 0.75, 0.77, 1.0], "600 K": [0.79, 0.79, 0.81, 1.1], "900 K": [0.89, 0.89, 0.92, 1.2]}, "seebeck_mass_in_electron_masses": {"300 K": [0.87, 0.88, 0.88, 1.7], "600 K": [0.92, 0.93, 0.96, 1.7], "900 K": [1.1, 1.1, 1.2, 1.9]}, "highest_power_factor_over_relaxation_time_1e10_W_per_m_K2_s": {"300 K": 7.1, "600 K": 24, "900 K": 47}, "doping_at_that_power_factor_per_cm3": {"300 K": 1e+21, "600 K": 1e+21, "900 K": 1e+21}, "seebeck_coefficient_at_that_power_factor_microvolt_per_K": {"300 K": -51, "600 K": -96, "900 K": -141}, "with_a_coefficient_of_at_least_100_microvolt_per_K": {"highest_power_factor_over_relaxation_time_1e10_W_per_m_K2_s": {"300 K": 4.6, "600 K": 21}, "doping_at_that_power_factor_per_cm3": {"300 K": 7e+19, "600 K": 7e+20}, "seebeck_coefficient_at_that_power_factor_microvolt_per_K": {"300 K": -130, "600 K": -100}}, "gap_of_these_bands_eV": 4.52}, "structure": {"origin_choice": 2, "cell": {"a": 4.18, "c": 9.277}, "sites": [["Li", "4a", 0, 0.75, 0.125], ["Sc", "4b", 0, 0.25, 0.375], ["O", "8e", 0, 0.25, 0.1461]], "relaxed_in": "r²SCAN", "starting_structure": "a calculated one from the Materials Project"}, "ground_state": {"method": "r²SCAN", "program": "dft", "energy_above_hull_meV_per_atom": 0, "magnetic_order": "none"}, "notes_on_the_results": {"notes": ["The bands have a gap of 4.52 eV, against a gap of 4.52 eV without spin–orbit coupling.", "Within 0.3 eV of their bottom, the conduction bands have minima at Γ (one valley).", "The highest power factor is sought among the dopings of 10¹⁷ to 10²¹ per cm³ that give the coefficient the carriers' own sign, and leave the Fermi level within 0.5 eV of the gap. At 300, 600 and 900 K it is still rising at one of those limits. At 300 and 600 K its coefficient is under 100 μV/K in size, so the carriers' own conduction of heat would leave a poor thermoelectric.", "The remaining notes are on the crystal's structure and ground state.", "Learned potentials relaxed some other structures of this formula and put them higher, and DFT didn't calculate them, so one may still be lower."]}, "run_times": {"this_property": ["r²SCAN+SOC single point with band energies, 2 runs (8 atoms, 128 k-points): 9 s (bands at 60 k-points) and 9 s (bands at 139 k-points) on 16 vCPUs (AMD EPYC).", "r²SCAN+SOC single point with band energies (8 atoms, 128 k-points, bands at 29 k-points): 10 s on 4 vCPUs (AMD EPYC).", "BoltzTraP2, band interpolation and Boltzmann transport (8 atoms, 10 bands, 196 irreducible k-points): 9 s on 4 vCPUs (Intel Xeon).", "BoltzTraP2, band interpolation and search for valleys (8 atoms, 10 bands, 196 irreducible k-points): 4 s on 4 vCPUs (Intel Xeon).", "Together these used 6.3 vCPU-minutes."]}}